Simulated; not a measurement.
{"formula": "Rb3Ac2US6", "space_group": "C2/m", "property": "magnetic ground state among collinear orders", "method": {"name": "r²SCAN+rVV10", "program": "dft", "known_error": "On compounds of Ce, Yb and the actinides in our tests, it told rightly whether a magnet has a net moment or is an antiferromagnet in 29 of 41, and gave moments to 30 of 43 that have no magnetic order."}, "notes": ["The moments are spins alone, and a site's is that within a sphere whose radius is about 0.4 of its atom's shortest bond.", "The values with spin–orbit coupling rest on a further run, with no atom moved and the spins started along c. All the others leave it out. A small change in an actinide's spin doesn't show that the coupling matters little.", "A partly filled 5f shell has several states in r²SCAN, and a calculation can end in one that is up to 0.1 eV per atom above the lowest, with another gap and another ranking of the magnetic orders.", "The moments on uranium are the spins alone, without the orbital moment, which opposes the spin and is usually as large or larger. The real moments on uranium, and their order, may be quite different, or they may vanish.", "r²SCAN puts the filled 5f levels of uranium too high and the empty ones too low, so the real gap may be much wider than r²SCAN's."], "caution": "Some of these results are doubtful; see the notes after them.", "values": {"magnetic_order": "ferromagnetic", "kind_of_order_is_decided_in_this_method": false, "net_moment_μB_per_formula_unit": 3.0, "magnetisation_T": 0.093, "site_moments_μB": {"U": 2.67}, "with_spin_orbit": {"sizes_of_spin_moments_μB": {"U": 2.51}, "net_spin_moment_μB_per_formula_unit": 2.89}, "without_it_on_the_same_k_points": {"sizes_of_spin_moments_μB": {"U": 2.67}, "net_spin_moment_μB_per_formula_unit": 3.0}, "list_of_orders": [{"order": "spins opposed in 2/3 of the U–U pairs at 7.55 Å and none at 8.02 Å", "energy_meV_per_magnetic_atom": -3.0}, {"order": "spins opposed in 2/3 of the U–U pairs at 7.55 Å and all at 8.02 Å", "energy_meV_per_magnetic_atom": -2.2}, {"order": "parallel spins", "energy_meV_per_magnetic_atom": 0}, {"order": "spins opposed in none of the U–U pairs at 7.55 Å and all at 8.02 Å", "energy_meV_per_magnetic_atom": 0.1}]}, "structure": {"cell": {"a": 7.547, "b": 13.072, "c": 8.024, "beta": 108.29}, "sites": [["Rb", "2a", 0, 0, 0], ["Rb", "4g", 0, 0.3321, 0], ["Ac", "4h", 0, 0.1665, 0.5], ["U", "2d", 0, 0.5, 0.5], ["S", "4i", 0.2472, 0, 0.7041], ["S", "8j", 0.2285, 0.3395, 0.7041]], "relaxed_in": "r²SCAN+rVV10", "starting_structure": "a calculated one from the Alexandria database"}, "ground_state": {"method": "r²SCAN+rVV10", "program": "dft", "energy_above_hull_meV_per_atom": 10}, "notes_on_the_results": {"notes": ["By their coarse meshes of k-points, the list's energies can be several meV off.", "The magnetic order is undecided, since the lowest states are too close to rank with confidence. One of them has opposed spins and no net moment, and the values are for another.", "This is the lowest state found from seven collinear starts. The list's distances and energies, per U, are from rougher runs with fewer k-points, on the structure relaxed from parallel spins. With the full k-points, and relaxed only where that promised a gain, the best other state lies 0.3 meV per U higher. The gap depends on the order: in r²SCAN+rVV10 and on the same k-points, another state, with opposed spins and no net moment, has a gap that is 0.08 eV wider. The list leaves out the state without moments, which lies at +1921."]}}